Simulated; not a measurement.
{"formula": "Sr6Mn3RuO14", "space_group": "Amm2", "property": "altermagnetism and spin splitting", "method": {"name": "r²SCAN+U (U = 1.7 eV on Mn)", "program": "dft", "known_error": "Its classing of a given order agreed with a second analysis for all 137 antiferromagnets in our tests, so it is as sure as the calculated order and structure."}, "notes": ["These values belong to the calculated collinear order, which may well not be the real one, and another order would have others.", "The remaining notes are on the crystal's structure and ground state.", "r²SCAN+U can choose the wrong magnetic order, or give one to a crystal that really has none."], "caution": "The crystal's structure or ground state is in some doubt; see the notes after the results.", "values": {"is_altermagnet": false, "largest_spin_moment_within_a_sphere_μB": 2.93}, "structure": {"cell": {"a": 5.472, "b": 5.472, "c": 20.106}, "sites": [["Sr", "2a", 0, 0, 0], ["Sr", "2a", 0, 0, 0.1779], ["Sr", "2a", 0, 0, 0.3677], ["Sr", "2b", 0.5, 0, 0.5012], ["Sr", "2b", 0.5, 0, 0.6781], ["Sr", "2b", 0.5, 0, 0.8674], ["Mn", "2a", 0, 0, 0.5847], ["Mn", "2a", 0, 0, 0.7786], ["Mn", "2b", 0.5, 0, 0.0831], ["Ru", "2b", 0.5, 0, 0.2782], ["O", "2a", 0, 0, 0.4896], ["O", "2a", 0, 0, 0.6833], ["O", "2a", 0, 0, 0.8745], ["O", "2b", 0.5, 0, 0.1818], ["O", "2b", 0.5, 0, 0.3766], ["O", "2b", 0.5, 0, 0.9896], ["O", "8f", 0.2501, 0.25, 0.7789], ["O", "8f", 0.25, 0.2499, 0.0867]], "relaxed_in": "r²SCAN+U (U = 1.7 eV on Mn)", "starting_structure": "a guess, made by putting other elements into another crystal's structure, and relaxing or resizing it with learned potentials"}, "ground_state": {"method": "r²SCAN+U", "program": "dft", "energy_above_hull_meV_per_atom": 4, "magnetic_order": "antiferromagnetic", "kind_of_order_is_decided_in_this_method": false}, "notes_on_the_results": {"notes": ["In the calculated order, spins are opposed in all of the Mn2–Ru pairs at 3.87 Å and in none of the Mn1–Mn2 pairs at 3.90 Å. An element's sites are numbered as they come in the structure. The real crystal's pattern can be another.", "It isn't an altermagnet, since a translation takes one spin's atoms to the other's, which makes the two spins' bands the same at every k-point. None of the orders that were searched is one.", "The remaining notes are on the crystal's structure and ground state.", "The magnetic order is undecided, since the lowest states are too close to rank with confidence.", "The crystal comes out as a metal with its U, which suits insulators: a U favours moments, and an order of charges or orbitals that would open a gap can be missed.", "The ground state leaves out spin–orbit coupling, which is strong on Ru, and can change or remove the moments, and with them the order and any gap."]}}